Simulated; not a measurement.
{"formula": "ScPtZn", "space_group": "Cmcm", "property": "core-level binding energy in X-ray photoemission", "of": {"line": "Pt 4f7/2"}, "method": {"name": "HSE06 without the valence electrons' spin–orbit coupling, with a core electron lifted to the Fermi level on one atom in a supercell of 36 atoms, and the valence electrons relaxed (ΔSCF)", "program": "dft", "known_error": "In our tests without moments, this calculation in HSE06 put 15 measured lines of elements past Ti too low by 0.4 to 2.8 eV, so only differences between one element's crystals should be set against measurements."}, "notes": ["The energies are the calculation's own, with no measured line to set their scale. In the supercell, the DFT code's search for a lower state of the electrons was off. Satellites, vibrations and surfaces are left out."], "caution": "The crystal's structure or ground state is in some doubt; see the notes after the results.", "values": {"binding_energy_from_the_fermi_level_eV": 70.72, "counted_from": "the Fermi level"}, "structure": {"cell": {"a": 4.232, "b": 9.251, "c": 5.241}, "sites": [["Sc", "4c", 0, 0.29, 0.25], ["Pt", "4c", 0, 0.599, 0.25], ["Zn", "4a", 0, 0, 0]], "relaxed_in": "r²SCAN", "starting_structure": "a calculated one from the Materials Project"}, "ground_state": {"method": "r²SCAN", "program": "dft", "energy_above_hull_meV_per_atom": 0, "magnetic_order": "none"}, "notes_on_the_results": {"notes": ["The same calculation in plain r²SCAN gives 71.83 eV. Part of that difference is the core's own, and alike in all of the element's crystals.", "The remaining notes are on the crystal's structure and ground state.", "Learned potentials relaxed some other structures of this formula and put them higher, and DFT didn't calculate them, so one may still be lower."]}, "run_times": {"this_property": ["HSE06 single point (6 atoms, 240 k-points): 94 s on 16 vCPUs (AMD EPYC).", "HSE06 ΔSCF core-level binding energy from a ground state and a spin-polarised core-hole run (36 atoms, 45 k-points): 24 min on 32 vCPUs (AMD EPYC).", "r²SCAN single point (6 atoms, 270 k-points): 13 s on 4 vCPUs (AMD EPYC).", "r²SCAN ΔSCF core-level binding energy from a ground state and a spin-polarised core-hole run (36 atoms, 45 k-points): 2.4 min on 16 vCPUs (AMD EPYC).", "Together these used 14 vCPU-hours."]}}